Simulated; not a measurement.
{"formula": "Ti2VPt", "space_group": "P4_2/mmc", "property": "optical response and colour of a metal", "method": {"name": "r²SCAN", "program": "dft", "known_error": "In our tests on 21 metals, its reflectance near 633 nm missed the measured one by 4 percentage points in the median, but by 19 to 28 in copper, TiN and AuAl₂, and in an earlier test by 38 in VN."}, "notes": ["The spectrum is that of independent particles, without local fields or spin–orbit coupling. The free electrons' damping isn't calculated, but taken as 0.1 eV. The transitions between bands are smeared by 0.1 eV, and their lifetimes, which would smooth peaks and dips, are left out.", "A reflectance is a flat surface's at normal incidence, and the colour is that of its mirror reflection in daylight. They and ε are means over polarisations. The film is free-standing and has that mean ε, and the sunlight is AM1.5G. The sphere is far smaller than the wavelength, and a value for a range is a mean over photon energy.", "These are the figures of the magnetic order that is given, and can change much with that order. The plasma energy and colour can be far off if the moments are false.", "The lowest plasmon is taken as the first energy at which ε₁ rises through zero with an ε₂ under 2, or under 5 if that zero is sharp. The strongest peak of energy loss can lie far higher. Over 8 eV ε₁ often grazes zero, so the plasmon can be many eV wide, and another zero could have counted. Its energy hasn't been tested against measurement."], "caution": "The crystal's structure or ground state is in some doubt; see the notes after the results.", "values": {"unscreened_plasma_energy_of_free_electrons_eV": 3.31, "least_unscreened_plasma_energy_over_polarisations_eV": 2.45, "polarisation_of_plasmon_and_onset": "across c", "lowest_plasmon_eV": 13.56, "interband_onset_eV": null, "reflectance_percent": {"450 nm": 57, "550 nm": 64, "633 nm": 68, "650 nm": 69}, "permittivity_at_633_nm": {"ε1": -12, "ε2": 28}, "interband_ε2": {"0.5 eV": 81, "0.75 eV": 50, "1 eV": 53, "1.25 eV": 52, "1.5 eV": 50, "2 eV": 26, "3 eV": 13, "5 eV": 11}, "plasmonic_quality_−ε1/ε2_at_633_nm": 0.43, "colour_CIELAB": {"L*": 84, "a*": 1, "b*": 6, "C*": 6}, "sunlight_absorbed_by_an_opaque_piece_percent": 35, "daylight_through_a_10_nm_film_percent": 18, "width_of_hyperbolic_range_eV": 0.0, "absorption_of_a_small_sphere_in_water_um2_per_um3": {"400 to 700 nm": 15, "700 to 1350 nm": 2.9}, "mean_interband_ε2_from_800_to_2500_nm": 54}, "structure": {"cell": {"a": 4.959, "c": 4.913}, "sites": [["Ti", "4j", 0.2538, 0, 0], ["V", "2f", 0.5, 0.5, 0.25], ["Pt", "2c", 0, 0.5, 0]], "relaxed_in": "r²SCAN", "starting_structure": "a calculated one from the Open Quantum Materials Database"}, "ground_state": {"method": "r²SCAN", "program": "dft", "energy_above_hull_meV_per_atom": 11, "magnetic_order": "antiferromagnetic", "kind_of_order_is_decided_in_this_method": false}, "notes_on_the_results": {"notes": ["The free electrons' plasma energy is 3.31 eV (3.7 across c and 2.5 along c). The plasmon is given for light polarised across c, where the crystal conducts best. That polarisation's ε₁ first rises through zero at 0.76 eV, but with an ε₂ of 50 that is too damped to count as a plasmon. The lowest zero that is sharp, or has little loss, is the plasmon at 13.56 eV.", "For light polarised across c, the ε₂ of the transitions between bands is already over 1 at 0.3 eV, the lowest energy that is looked at, so no onset is given. A clear window, in which it stays under 1 just above the plasmon, is looked for only where the plasmon lies under 5 eV.", "At 633 nm, depending on the polarisation, it reflects 70% across c and 65% along c, a contrast of 5 points.", "The absorption of a small sphere of it in water has no strong, clear peak between 0.5 and 5 eV, but rises to 49 μm² per μm³ by 5 eV. The sphere's plasmon needs ε₁ near −3.5 and a small ε₂.", "From 0.3 eV, the lowest energy that is looked at, to 0.76 eV, ε₁ is negative for one polarisation and positive for another, and that is the widest of several such stretches. But to count as hyperbolic it has to be larger in size than ε₂ in both, and no such range is 0.05 eV wide. Within that stretch it comes nearest at 0.56 eV, where ε is −31 + 75i across c and 20 + 77i along c.", "The remaining notes are on the crystal's structure and ground state.", "The crystal lies 11 meV per atom above another structure of this formula, one from OQMD in space group Ama2.", "The magnetic order is undecided, since the lowest states are too close to rank with confidence. DFT often gives a metal weak moments that the real one lacks, so this one's may not be real."]}, "run_times": {"this_property": ["r²SCAN single point with independent-particle optics (8 atoms, 686 k-points, 135 bands, k·p interpolation between the k-points, spin-polarised): 3.0 min on 4 vCPUs (AMD EPYC)."]}}